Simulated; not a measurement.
{"formula": "Cs4Ta2S11", "space_group": "Pca2_1", "property": "relaxed structure and formation energy", "method": {"name": "r²SCAN+rVV10", "program": "dft"}, "notes": ["A learned potential took the relaxation's first steps, and DFT finished it. No distortion of lower symmetry was looked for, except any that an order of spins or orbitals brings, so the crystal may be unstable against one.", "The values with spin–orbit coupling rest on a further run, with no atom moved. All the others leave it out.", "The hull is built from a list of measured and predicted phases of these elements, in the same method. Most of those were relaxed by a learned potential and then loosely by DFT, which in a few left the potential's cell as it was.", "In our tests the cohesive energies of 22 transition metals missed by 0.4 eV per atom on average, and a compound carries its elements' errors in proportion.", "A label such as Cs1 counts that element's sites, in the structure's order.", "The formation energy is relative to bcc Cs, bcc Ta and orthorhombic S₈.", "Our list of phases has no other structure of this formula, so none was compared.", "The gap in r²SCAN+rVV10 is typically 20 to 30% too narrow, by our tests."], "values": {"formation_energy_eV_per_atom": -1.143, "energy_above_hull_meV_per_atom": 2, "cohesive_energy_eV_per_atom": 4.3, "band_gap_eV": 1.98, "gap_is_direct": true, "least_direct_gap_eV": 1.98, "density_g_per_cm3": 4.1, "volume_Å3_per_atom": 29.69, "magnetic_order": "none", "formation_energy_with_spin_orbit_eV_per_atom": -1.141, "band_gap_with_spin_orbit_eV": 1.96, "least_direct_gap_with_spin_orbit_eV": 1.96, "dimensions_of_bonding": 3, "is_polar": true, "nearest_neighbours_Å": {"S–S": 2.07, "Ta–S": 2.24, "Cs–S": 3.32}, "neighbours": {"Cs1": "10 S at 3.50 to 4.09 Å [1 more S at 4.24 Å]", "Cs2": "10 S at 3.44 to 4.05 Å [1 more S at 4.26 Å]", "Cs3": "10 S at 3.47 to 3.96 Å [2 more S at 4.56 to 4.60 Å]", "Cs4": "8 S at 3.32 to 3.70 Å [1 more S at 4.39 Å]", "Ta1 and Ta2": "7 S (6 at 2.24 to 2.50 and 1 at 2.83 to 2.85 Å) [distorted TaS₇ pentagonal bipyramid]", "S1": "1 S at 2.08 Å, 2 Ta at 2.50 and 2.83 Å and 2 Cs at 3.95 and 3.96 Å", "S2 and S7": "1 S at 2.07 to 2.08 Å, 1 Ta at 2.45 to 2.47 Å (S–S–Ta 65 to 66°) and 4 Cs at 3.43 to 4.05 Å", "S3": "2 Ta at 2.49 Å (88° apart) and 4 Cs at 3.57 to 3.96 Å", "S4": "1 Ta at 2.24 Å and 4 Cs at 3.38 to 3.79 Å", "S5, S6, S9 and S10": "1 S at 2.07 to 2.08 Å, 1 Ta at 2.44 to 2.49 Å (S–S–Ta 64 to 66°) and 3 Cs at 3.32 to 3.70 Å", "S8": "1 Ta at 2.24 Å and 5 Cs at 3.47 to 4.05 Å", "S11": "1 S at 2.07 Å, 2 Ta at 2.49 and 2.85 Å and 3 Cs (1 at 3.54, 1 at 3.64 and 1 at 4.09 Å)"}, "shortest_distances_of_other_pairs_Å": {"Ta–Ta": 3.48}, "lowest_mixture_of_other_formulas": [{"formula": "Cs3Ta2S11", "space_group": "P2_1/c", "share_of_atoms": 0.706, "formation_energy_eV_per_atom": -1.049, "structure_is_from": "the Materials Project"}, {"formula": "Cs3TaS4", "space_group": "Pnma", "share_of_atoms": 0.235, "formation_energy_eV_per_atom": -1.55, "structure_is_from": "the Materials Project"}, {"formula": "CsS3", "space_group": "P-1", "share_of_atoms": 0.059, "formation_energy_eV_per_atom": -0.687, "structure_is_from": "the Materials Project"}], "energy_above_that_mixture_meV_per_atom": 2}, "structure": {"cell": {"a": 13.848, "b": 8.001, "c": 18.224}, "sites": [["Cs", "4a", 0.0435, 0.1934, 0], ["Cs", "4a", 0.0717, 0.1791, 0.3016], ["Cs", "4a", 0.2065, 0.8137, 0.1508], ["Cs", "4a", 0.2339, 0.6604, 0.9004], ["Ta", "4a", 0.0787, 0.2656, 0.745], ["Ta", "4a", 0.1273, 0.2254, 0.5586], ["S", "4a", 0.03, 0.4645, 0.6461], ["S", "4a", 0.0337, 0.7391, 0.0055], ["S", "4a", 0.0419, 0.0491, 0.6509], ["S", "4a", 0.0591, 0.7419, 0.3091], ["S", "4a", 0.0705, 0.4154, 0.4593], ["S", "4a", 0.112, 0.5642, 0.7313], ["S", "4a", 0.1734, 0.0371, 0.8008], ["S", "4a", 0.1916, 0.0185, 0.4913], ["S", "4a", 0.193, 0.2692, 0.8488], ["S", "4a", 0.2386, 0.4208, 0.0737], ["S", "4a", 0.2498, 0.2487, 0.6585]], "relaxed_in": "r²SCAN+rVV10", "before_relaxation": {"source": "a measured one from the Crystallography Open Database", "space_group": "Pca2_1", "cell": {"a": 13.913, "b": 7.989, "c": 18.327}, "sites": [["Cs", "4a", 0.0457, 0.1974, 0], ["Cs", "4a", 0.0733, 0.184, 0.2993], ["Cs", "4a", 0.209, 0.8111, 0.1495], ["Cs", "4a", 0.2338, 0.6613, 0.899], ["Ta", "4a", 0.0761, 0.264, 0.7434], ["Ta", "4a", 0.1242, 0.2235, 0.5578], ["S", "4a", 0.0289, 0.4635, 0.6449], ["S", "4a", 0.0353, 0.742, 0.0032], ["S", "4a", 0.0386, 0.0484, 0.6493], ["S", "4a", 0.0597, 0.7409, 0.3073], ["S", "4a", 0.0686, 0.4132, 0.459], ["S", "4a", 0.1104, 0.5627, 0.7298], ["S", "4a", 0.1696, 0.0348, 0.7982], ["S", "4a", 0.1881, 0.0176, 0.491], ["S", "4a", 0.1906, 0.2666, 0.846], ["S", "4a", 0.2422, 0.4187, 0.0728], ["S", "4a", 0.2463, 0.2462, 0.657]]}}, "measured": ["Measured at an unlisted temperature: a = 13.913 Å, b = 7.989 Å and c = 18.327 Å (Acta Crystallographica C, 1998; COD 2007343). The relaxed volume is 0.9% smaller. In the measured cell, the relaxed fractional coordinates put every atom within 0.06 Å of its measured place."], "notes_on_the_results": {"notes": ["Through its 7 S, each Ta shares a face with 1 Ta. That count leaves out Cs.", "The relaxed crystal is itself among the listed phases, one from the Materials Project, and the Materials Project or the COD lists a sample in its space group.", "No moments survive from a start with parallel spins.", "The band gap is direct, at the zone-boundary point k = (0, 0.5, 0). Here k is in the reciprocal axes of the conventional cell."], "on_the_method": {"known_error": "On compounds with a large volume per atom in our tests, it missed measured formation enthalpies by 0.06 eV per atom and volumes by 1.7% on average. Its competing phases and elements may have used any of our builds. Put on one zero, their energies agreed within 0.13 meV per atom in nine of ten, but about one magnetic run in fifty ended in another state."}}, "run_times": {"relaxation_and_ground_state": ["The learned potential PET-MAD, first guess at the structure, which DFT may not use (68 atoms): 13 s on 4 vCPUs (Intel Xeon).", "r²SCAN+rVV10 single point, 3 runs (68 atoms): from 32 s (4 k-points) to 57 s (6 k-points, spin-polarised) on 16 vCPUs, summing to 2.0 min.", "r²SCAN+rVV10 relaxation (68 atoms, 6 k-points, 7 steps): 31 s on 16 vCPUs (AMD EPYC).", "r²SCAN+rVV10 single point with band energies, 3 runs (68 atoms, 6 k-points): from 54 s (bands at 21 k-points) to 3.4 min (bands at 68 k-points) on 16 vCPUs, summing to 5.9 min.", "r²SCAN+rVV10+SOC single point with band energies (68 atoms, 4 k-points, bands at 12 k-points): 2.4 min on 16 vCPUs (AMD EPYC).", "Together these used 2.9 vCPU-hours."]}}